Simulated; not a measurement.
{"formula": "Cs3MoF6", "space_group": "Fm-3m", "property": "Bader charges", "method": {"name": "r²SCAN+U (U = 2.7 eV on Mo), with Bader's analysis of the density", "program": "our DFT code", "known_error": "In our tests on over 100 crystals, our DFT code's and VASP's mean charges of an element differed by 0.01 e in the median, and by about 0.3 e at most, in perchlorates, where our DFT code's match a calculation with all the electrons."}, "notes": ["A Bader charge is not an oxidation state: in a salt it's usually smaller, and in an alloy it also counts how the atoms share the space.", "Our own script averages the atoms' charges, and gives any maximum of the density on a bond between two like atoms of a non-metal or metalloid to those atoms.", "The remaining notes are on the crystal's structure and ground state.", "The gap in r²SCAN+U may be too narrow, but a U on Mo or W can also open a gap in a crystal that is really a metal.", "r²SCAN+U can choose the wrong magnetic order, or give one to a crystal that really has none."], "caution": "The crystal's structure or ground state is in some doubt; see the notes after the results.", "structure": {"cell": {"a": 9.687}, "sites": [["Cs", "4a", 0, 0, 0], ["Cs", "8c", 0.25, 0.25, 0.25], ["Mo", "4b", 0.5, 0.5, 0.5], ["F", "24e", 0.2871, 0, 0]], "relaxed_in": "r²SCAN+U (U = 2.7 eV on Mo)", "starting_structure": "a calculated one from the Open Quantum Materials Database"}, "values": {"mean_charges_e": {"Cs": 0.93, "Mo": 2.14, "F": -0.82}, "mean_basin_volumes_Å3": {"Cs": 36.9, "Mo": 12.6, "F": 17.3}}, "ground_state": {"method": "r²SCAN+U", "program": "our DFT code", "energy_above_hull_meV_per_atom": 0, "magnetic_order": "ferromagnetic", "kind_of_order_is_decided_in_this_method": false}, "notes_on_the_results": {"notes": ["The remaining notes are on the crystal's structure and ground state.", "The magnetic order is undecided, since the lowest states are too close to rank with confidence.", "The gap depends on the order: in r²SCAN+U and on the same k-points, another state, with opposed spins and no net moment, has a gap that is 0.07 eV wider."]}, "run_times": {"this_property": ["Our DFT code, r²SCAN+U single point with Bader charges (10 atoms, 6×6×6 k-mesh, spin-polarised): 47 s on 4 vCPUs (Intel Xeon)."]}}